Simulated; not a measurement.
{"formula": "Ca5(AsO4)3F", "space_group": "P-1", "property": "dielectric response", "method": {"name": "r²SCAN perturbation theory, at 0 K", "program": "dft", "known_error": "In our tests against measurements, in r²SCAN, electronic permittivities of main-group and closed-shell compounds were typically 4% too high (65 crystals), and static ones under 20 were 4% off (85, mostly measured at room temperature)."}, "notes": ["The indices and the reflectance, at normal incidence, hold well below the gap and above the vibrations, and the polarisability is by Clausius and Mossotti's relation. A single permittivity is a mean over directions, and the single index and the reflectance follow from the mean electronic permittivity. The principal indices are listed lowest first, and the birefringence is their spread.", "Tensors have x along a and y in the plane of a and b, and a Born tensor is that of the atom at its site's listed position, with a row for each direction of the field. An element's sites are numbered in the structure's order.", "The listed frequencies are harmonic, at Γ and transverse, with each degenerate set given once. Stability away from Γ wasn't calculated.", "The remaining notes are on the crystal's structure and ground state.", "The gap in r²SCAN is typically 20 to 30% too narrow, by our tests."], "values": {"static_permittivity": 10.7, "electronic_permittivity": 2.97, "ionic_permittivity": 7.77, "refractive_index": 1.72, "principal_refractive_indices": [1.715, 1.725, 1.73], "birefringence": 0.016, "reflectance_below_the_gap": 0.071, "electronic_polarisability_Å3_per_formula_unit": 26.5, "static_permittivity_tensor": [[8.71, -0.35, 0.97], [-0.35, 11.7, 0.1], [0.97, 0.1, 11.8]], "electronic_permittivity_tensor": [[2.94, 0.01, 0], [0.01, 2.97, 0], [0, 0, 2.99]], "born_charges_e": [{"site": "Ca1", "mean": 2.43, "tensor": [[2.52, -0.05, -0.12], [-0.11, 2.32, 0.12], [-0.04, -0.19, 2.46]]}, {"site": "Ca2", "mean": 2.48, "tensor": [[2.52, -0.07, 0.09], [0.11, 2.51, 0.06], [0.03, 0.19, 2.4]]}, {"site": "Ca3", "mean": 2.48, "tensor": [[2.48, 0.05, 0.11], [0.02, 2.6, -0.14], [-0.05, -0.09, 2.37]]}, {"site": "Ca4", "mean": 2.51, "tensor": [[2.49, 0.07, 0.05], [-0.01, 2.38, -0.03], [0.12, 0.04, 2.66]]}, {"site": "Ca5", "mean": 2.43, "tensor": [[2.48, -0.02, -0.14], [-0.07, 2.48, 0.16], [-0.08, -0.11, 2.35]]}, {"site": "As1", "mean": 3.22, "tensor": [[3.23, 0.01, 0], [0.03, 2.91, -0.05], [-0.03, 0.02, 3.52]]}, {"site": "As2", "mean": 3.24, "tensor": [[3.1, 0.11, -0.01], [0.07, 3.45, 0.14], [0, 0.24, 3.19]]}, {"site": "As3", "mean": 3.25, "tensor": [[3.19, 0.02, -0.1], [0.07, 3.41, -0.29], [-0.08, -0.2, 3.16]]}, {"site": "O1", "mean": -1.7, "tensor": [[-2.02, 0.36, -0.09], [0.3, -1.56, 0.25], [-0.03, 0.18, -1.52]]}, {"site": "O2", "mean": -1.74, "tensor": [[-2.19, -0.24, -0.16], [-0.25, -1.58, 0.05], [-0.13, 0.04, -1.44]]}, {"site": "O3", "mean": -1.71, "tensor": [[-1.99, -0.24, 0.3], [-0.22, -1.41, -0.02], [0.25, -0.05, -1.74]]}, {"site": "O4", "mean": -1.68, "tensor": [[-1.41, -0.06, -0.03], [0.03, -1.97, -0.29], [0.05, -0.22, -1.65]]}, {"site": "O5", "mean": -1.79, "tensor": [[-1.49, -0.04, 0.06], [-0.05, -1.4, 0.16], [0.01, 0.19, -2.48]]}, {"site": "O6", "mean": -1.72, "tensor": [[-1.38, 0.26, -0.06], [0.25, -2.11, 0.25], [-0.08, 0.26, -1.66]]}, {"site": "O7", "mean": -1.82, "tensor": [[-1.55, 0.03, 0.07], [0.04, -2.43, 0.37], [0, 0.38, -1.47]]}, {"site": "O8", "mean": -1.77, "tensor": [[-1.46, 0, 0.13], [0.01, -1.92, -0.57], [0.08, -0.53, -1.91]]}, {"site": "O9", "mean": -1.7, "tensor": [[-1.4, 0.03, -0.2], [0, -1.51, 0.04], [-0.1, 0.08, -2.18]]}, {"site": "O10", "mean": -1.68, "tensor": [[-1.99, 0.18, 0.36], [0.13, -1.69, -0.13], [0.3, -0.18, -1.37]]}, {"site": "O11", "mean": -1.72, "tensor": [[-2.21, -0.32, 0.07], [-0.31, -1.44, 0.06], [0.06, 0.02, -1.51]]}, {"site": "O12", "mean": -1.72, "tensor": [[-2.13, -0.05, -0.33], [-0.02, -1.52, -0.11], [-0.28, -0.13, -1.53]]}, {"site": "F", "mean": -1.31, "tensor": [[-0.77, -0.03, 0], [-0.04, -1.53, -0.03], [-0.01, 0.05, -1.64]]}], "infrared_active_frequencies_cm-1": [69, 87, 94, 110, 117, 124, 136, 142, 150, 157, 170, 172, 177, 179, 185, 190, 195, 197, 206, 213, 228, 229, 235, 237, 242, 244, 258, 261, 265, 268, 284, 302, 305, 341, 346, 359, 374, 388, 392, 396, 407, 410, 416, 428, 437, 449, 452, 465, 803, 806, 816, 822, 828, 830, 835, 838, 849, 856, 861, 900], "permittivity_that_each_adds": [0.63, 0.17, 0.57, 0.37, 0.19, 0.08, 0.25, 0.09, 0.23, 0.27, 0.19, 0.08, 0.11, 0.08, 0.12, 0.17, 0.21, 0.32, 0.37, 0.59, 0.09, 0.08, 0.02, 0.12, 0.04, 0.17, 0.18, 0.04, 0.22, 0.02, 0.12, 0.03, 0.23, 0.08, 0.02, 0.06, 0.01, 0.05, 0.01, 0.09, 0.07, 0.08, 0.2, 0.14, 0.01, 0.04, 0.06, 0.01, 0.1, 0.02, 0.06, 0.08, 0.05, 0.01, 0.02, 0.04, 0.01, 0.0, 0.01, 0.0], "other_optical_frequencies_cm-1": [68, 71, 83, 97, 101, 105, 107, 109, 128, 135, 137, 144, 150, 155, 157, 168, 173, 175, 189, 193, 195, 206, 208, 215, 224, 233, 239, 247, 252, 259, 263, 272, 275, 283, 298, 306, 345, 350, 352, 361, 364, 373, 411, 419, 430, 432, 448, 455, 467, 469, 479, 802, 805, 809, 823, 825, 829, 836, 841, 846, 849, 857, 867], "highest_polar_longitudinal_frequency_cm-1": 903}, "measured": ["Measured on Ca5(AsO4)3F (svabite, P63/m): refractive index 1.706 (single crystal, at 589 nm, in the basal plane, natural mineral, Harstig, minor P and OH).", "Measured on Ca5(AsO4)3F (svabite, P63/m): refractive index 1.698 (single crystal, at 589 nm, along c, natural mineral, Harstig, minor P and OH)."], "structure": {"cell": {"a": 6.98, "b": 9.558, "c": 9.653, "alpha": 60.55, "beta": 88.09, "gamma": 89}, "sites": [["Ca", "2i", 0.0022, 0.311, 0.3455], ["Ca", "2i", 0.2328, 0.749, 0.2477], ["Ca", "2i", 0.2442, 0.0077, 0.7556], ["Ca", "2i", 0.2665, 0.228, 1.006], ["Ca", "2i", 0.4958, 0.3563, 0.3006], ["As", "2i", 0.2258, 0.6283, 0.9735], ["As", "2i", 0.2631, 0.3891, 0.6303], ["As", "2i", 0.2632, 0.9737, 0.3959], ["O", "2i", 0.0509, 0.7679, 0.8981], ["O", "2i", 0.0515, 0.903, 0.3746], ["O", "2i", 0.0981, 0.2774, 0.7727], ["O", "2i", 0.2188, 0.5186, 0.879], ["O", "2i", 0.2161, 0.5191, 0.1737], ["O", "2i", 0.2116, 0.5877, 0.5324], ["O", "2i", 0.2575, 0.1745, 0.3125], ["O", "2i", 0.2789, 0.3125, 0.5065], ["O", "2i", 0.2956, 0.8757, 0.595], ["O", "2i", 0.4271, 0.9248, 0.2954], ["O", "2i", 0.4364, 0.7278, 0.9141], ["O", "2i", 0.4625, 0.3695, 0.7343], ["F", "2i", 0.2556, 0.9821, 0.0063]], "relaxed_in": "r²SCAN", "starting_structure": "a measured one from the Crystallography Open Database"}, "ground_state": {"method": "r²SCAN", "program": "dft", "energy_above_hull_meV_per_atom": 0, "magnetic_order": "none"}, "notes_on_the_results": {"notes": ["Of the 7.77 that the ions add to the mean permittivity, 0.63 comes from the vibration at 69 cm⁻¹ (kinetic energy 45% O, 28% Ca and 18% As). The polar vibrations' mean frequency, weighted by what each adds and taken over inverse squares, is 141 cm⁻¹.", "The lowest optical vibration's kinetic energy is 54% O, 28% Ca and 15% As, and the highest one's 80% O and 20% As.", "The structure's symmetry forbids piezoelectricity."]}, "run_times": {"this_property": ["r²SCAN DFPT Γ-point phonons, permittivity and Born charges with their ground state (42 atoms, 24 k-points, further k-points of its own for the field's response): 4.4 min on 16 vCPUs (AMD EPYC)."]}}